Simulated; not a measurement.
{"material": "monolayer SnSe on Ru(0001)", "family": "contacts to monolayer semiconductors", "design": {"channel": "SnSe", "contact": "Ru", "face": null}, "system": "monolayer SnSe on Ru(0001)", "channel": "SnSe", "contact": "Ru", "contact_structure": "hcp", "contact_face": "(0001)", "method": "One unstrained sheet on a slab of the contact, relaxed in r²SCAN+rVV10 by our DFT code, with 0.1 eV of Gaussian smearing, from a structure that the learned potential PET-MAD had chosen and relaxed. The Fermi level and the electrostatic potential are from r²SCAN+rVV10 single points in our DFT code. The work of separation is from r²SCAN+rVV10 single points on the whole and its two parts, in our DFT code. The free sheet's HSE06 band edges, from our DFT code, with corrections for spin–orbit coupling and the k-mesh from r²SCAN+rVV10 in VASP 6.6.1 (our patched build), are placed by the electrostatic potential at the sheet's innermost atoms. The values are the cells' weighted mean.", "check_against_measurements": {"summary": "Against published spectra of 18 monolayers on clean conductors (such as those of Bruix et al.), hole barriers were 0.20 eV off (root mean square, and 0.64 at worst), and the change from one channel to another 0.13 eV off, while three monolayer transistors' electron barriers (Xing et al. and Liu et al.) were 0.16 to 0.63 eV under the calculated ones. The change from one contact to another is much less sure: in those spectra it was 0.23 eV off, no better than predicting no change (0.20), and in devices, mostly of thicker flakes that were calculated as one sheet, it was 0.34 eV off against 0.42, a gain that rests on one laboratory's series, with only 5 of 14 large calculated changes measured at half their size or more. One more measured contact gave no result, as its relaxation didn't settle. A later comparison, with one spectrum each of MoSSe, WSSe, PtTe₂, phosphorene, arsenene and PbI₂ (such as that of Sakano et al.), was worse: their hole barriers were 0.38 eV off (0.73 for phosphorene), and a change of channel 0.41 eV, against 0.73 for predicting none. Beyond those, only the dichalcogenides of Mo and W, PtSe₂, InSe and GaSe were compared. The other properties, the metallic compounds and most of the other contacts weren't.", "properties": {"electron barrier": {"bar": "missed, with an error of 0.23 eV in a change of contact in spectra, against 0.20 for predicting no change, though it met the bar in devices and, over all the spectra, for a change of channel", "least_change_taken_as_resolved": "0.45 eV"}, "hole barrier": {"bar": "missed, with an error of 0.23 eV in a change of contact in spectra, against 0.20 for predicting no change, though it met the bar in devices and, over all the spectra, for a change of channel", "least_change_taken_as_resolved": "0.45 eV"}}, "failed": {"a barrier's change between two contacts, against spectra": "an error in a change of 0.23 eV, against a bar of 0.40 and 0.20 for predicting no change, though it beat that against devices"}}, "limits": "This is an ideal, clean and static contact to an undoped sheet, unlike a metal that is evaporated straight onto one. The free sheet's edges are moved rigidly, which leaves out the contact's screening of the gap and the mixing of their states. Barriers read from transistors can be far lower. Only pure Fe, Co and Ni have spin, and no charge density wave is looked for, though a contact's free top layer can relax into one. The sheet can shift one thin slab's work function by up to about 0.3 eV.", "caution": "Some of these results are doubtful; see the notes after them.", "definitions": "The electron barrier is the sheet's conduction edge less the Fermi level, and the hole barrier the Fermi level less its valence edge. The spacing is between the two facing planes of atoms. Each element of the sheet's lower face counts as a plane of its own, and the spacing is to the mean height of whichever lies lower. The work of separation parts the two without letting either relax.", "free_sheet": {"structure": "puckered", "lattice_A": [4.163, 4.5], "ionisation_energy_eV": 4.752, "electron_affinity_eV": 3.206}, "values": {"electron_barrier_eV": 0.653, "hole_barrier_eV": 0.892, "work_function_of_slab_underside_eV": 5.14, "vacuum_level_change_on_adding_sheet_eV": -0.023, "rigid_work_of_separation_J_per_m2": 2.98, "spacing_between_outer_planes_A": 2.006}, "cells": [{"contact_thickness": "5 planes", "contact_strains": [0.0293, -0.0364], "area_A2": 37.47, "weight": 0.5, "values": {"electron_barrier_eV": 0.648, "hole_barrier_eV": 0.897, "work_function_of_slab_underside_eV": 5.11, "vacuum_level_change_on_adding_sheet_eV": 0.017, "rigid_work_of_separation_J_per_m2": 3.038, "spacing_between_outer_planes_A": 1.995}, "largest_force_eV_per_A": 0.01, "structure_from_learned_potential": {"cell_A": [[0.0, 4.5, 0.0], [-8.326, 0.0, 0.0], [0.0, 0.0, 28.119]], "symbols": ["Sn", "Sn", "Se", "Se", "Sn", "Sn", "Se", "Se", "Ru", "Ru", "Ru", "Ru", "Ru", "Ru", "Ru", "Ru", "Ru", "Ru", "Ru", "Ru", "Ru", "Ru", "Ru", "Ru", "Ru", "Ru", "Ru", "Ru", "Ru", "Ru", "Ru", "Ru", "Ru", "Ru", "Ru", "Ru", "Ru", "Ru"], "positions_A": [[-9.084, 3.565, 17.972], [-6.893, 7.066, 20.457], [-8.96, 5.444, 21.089], [-6.935, 5.49, 17.47], [-4.798, 3.562, 17.971], [-2.734, 7.081, 20.592], [-4.841, 5.452, 21.119], [-2.769, 5.866, 17.531], [-1.409, 2.283, 15.494], [0.004, 0.057, 15.502], [-4.137, 2.283, 15.495], [-2.775, 0.031, 15.447], [-6.937, 2.326, 15.443], [-5.552, 0.058, 15.504], [-1.388, 0.75, 13.387], [0.0, 3.0, 13.387], [-4.163, 0.75, 13.387], [-2.775, 3.0, 13.387], [-6.939, 0.75, 13.387], [-5.551, 3.0, 13.387], [-1.388, 2.25, 11.23], [0.0, 0.0, 11.23], [-4.163, 2.25, 11.23], [-2.775, 0.0, 11.23], [-6.939, 2.25, 11.23], [-5.551, 0.0, 11.23], [-1.388, 0.75, 9.071], [0.0, 3.0, 9.071], [-4.163, 0.75, 9.071], [-2.775, 3.0, 9.071], [-6.939, 0.75, 9.071], [-5.551, 3.0, 9.071], [-1.388, 2.25, 7.0], [0.0, 0.0, 7.0], [-4.163, 2.25, 7.0], [-2.775, 0.0, 7.0], [-6.939, 2.25, 7.0], [-5.551, 0.0, 7.0]]}, "structure_after_dft": {"cell_A": [[0.0, 4.5, 0.0], [-8.326, 0.0, 0.0], [0.0, 0.0, 28.119]], "symbols": ["Sn", "Sn", "Se", "Se", "Sn", "Sn", "Se", "Se", "Ru", "Ru", "Ru", "Ru", "Ru", "Ru", "Ru", "Ru", "Ru", "Ru", "Ru", "Ru", "Ru", "Ru", "Ru", "Ru", "Ru", "Ru", "Ru", "Ru", "Ru", "Ru", "Ru", "Ru", "Ru", "Ru", "Ru", "Ru", "Ru", "Ru"], "positions_A": [[-9.018, 3.469, 17.902], [-6.921, 7.098, 20.429], [-9.01, 5.512, 21.049], [-6.935, 5.501, 17.457], [-4.831, 3.487, 17.904], [-2.756, 7.148, 20.499], [-4.833, 5.514, 21.048], [-2.774, 5.86, 17.466], [-1.417, 2.269, 15.479], [0.014, 0.047, 15.5], [-4.134, 2.27, 15.479], [-2.776, 0.019, 15.419], [-6.939, 2.313, 15.421], [-5.564, 0.046, 15.501], [-1.388, 0.75, 13.374], [0.0, 3.0, 13.374], [-4.163, 0.75, 13.374], [-2.775, 3.0, 13.374], [-6.939, 0.75, 13.374], [-5.551, 3.0, 13.374], [-1.388, 2.25, 11.236], [0.0, 0.0, 11.236], [-4.163, 2.25, 11.236], [-2.775, 0.0, 11.236], [-6.939, 2.25, 11.236], [-5.551, 0.0, 11.236], [-1.388, 0.75, 9.095], [0.0, 3.0, 9.095], [-4.163, 0.75, 9.095], [-2.775, 3.0, 9.095], [-6.939, 0.75, 9.095], [-5.551, 3.0, 9.095], [-1.388, 2.25, 7.041], [0.0, 0.0, 7.041], [-4.163, 2.25, 7.041], [-2.775, 0.0, 7.041], [-6.939, 2.25, 7.041], [-5.551, 0.0, 7.041]]}}, {"contact_thickness": "6 planes", "contact_strains": [0.0293, -0.0364], "area_A2": 37.47, "weight": 0.5, "values": {"electron_barrier_eV": 0.658, "hole_barrier_eV": 0.887, "work_function_of_slab_underside_eV": 5.169, "vacuum_level_change_on_adding_sheet_eV": -0.062, "rigid_work_of_separation_J_per_m2": 2.922, "spacing_between_outer_planes_A": 2.016}, "largest_force_eV_per_A": 0.034, "structure_from_learned_potential": {"cell_A": [[0.0, 4.5, 0.0], [-8.326, 0.0, 0.0], [0.0, 0.0, 30.28]], "symbols": ["Sn", "Sn", "Se", "Se", "Sn", "Sn", "Se", "Se", "Ru", "Ru", "Ru", "Ru", "Ru", "Ru", "Ru", "Ru", "Ru", "Ru", "Ru", "Ru", "Ru", "Ru", "Ru", "Ru", "Ru", "Ru", "Ru", "Ru", "Ru", "Ru", "Ru", "Ru", "Ru", "Ru", "Ru", "Ru", "Ru", "Ru", "Ru", "Ru", "Ru", "Ru", "Ru", "Ru"], "positions_A": [[-9.085, 3.573, 20.115], [-6.954, 7.06, 22.604], [-9.009, 5.44, 23.262], [-6.928, 5.489, 19.614], [-4.794, 3.559, 20.105], [-2.789, 7.067, 22.73], [-4.894, 5.455, 23.28], [-2.762, 5.864, 19.676], [-1.409, 2.282, 17.638], [0.005, 0.057, 17.642], [-4.137, 2.282, 17.636], [-2.775, 0.03, 17.588], [-6.937, 2.328, 17.582], [-5.552, 0.058, 17.646], [-1.388, 0.75, 15.53], [0.0, 3.0, 15.53], [-4.163, 0.75, 15.53], [-2.775, 3.0, 15.53], [-6.939, 0.75, 15.53], [-5.551, 3.0, 15.53], [-1.388, 2.25, 13.367], [0.0, 0.0, 13.367], [-4.163, 2.25, 13.367], [-2.775, 0.0, 13.367], [-6.939, 2.25, 13.367], [-5.551, 0.0, 13.367], [-1.388, 0.75, 11.233], [0.0, 3.0, 11.233], [-4.163, 0.75, 11.233], [-2.775, 3.0, 11.233], [-6.939, 0.75, 11.233], [-5.551, 3.0, 11.233], [-1.388, 2.25, 9.069], [0.0, 0.0, 9.069], [-4.163, 2.25, 9.069], [-2.775, 0.0, 9.069], [-6.939, 2.25, 9.069], [-5.551, 0.0, 9.069], [-1.388, 0.75, 7.0], [0.0, 3.0, 7.0], [-4.163, 0.75, 7.0], [-2.775, 3.0, 7.0], [-6.939, 0.75, 7.0], [-5.551, 3.0, 7.0]]}, "structure_after_dft": {"cell_A": [[0.0, 4.5, 0.0], [-8.326, 0.0, 0.0], [0.0, 0.0, 30.28]], "symbols": ["Sn", "Sn", "Se", "Se", "Sn", "Sn", "Se", "Se", "Ru", "Ru", "Ru", "Ru", "Ru", "Ru", "Ru", "Ru", "Ru", "Ru", "Ru", "Ru", "Ru", "Ru", "Ru", "Ru", "Ru", "Ru", "Ru", "Ru", "Ru", "Ru", "Ru", "Ru", "Ru", "Ru", "Ru", "Ru", "Ru", "Ru", "Ru", "Ru", "Ru", "Ru", "Ru", "Ru"], "positions_A": [[-9.063, 3.522, 20.064], [-6.947, 7.104, 22.541], [-9.024, 5.5, 23.154], [-6.939, 5.502, 19.599], [-4.823, 3.51, 20.057], [-2.787, 7.135, 22.644], [-4.87, 5.5, 23.158], [-2.774, 5.86, 19.624], [-1.417, 2.275, 17.603], [0.012, 0.039, 17.632], [-4.134, 2.275, 17.604], [-2.776, 0.021, 17.55], [-6.939, 2.311, 17.551], [-5.563, 0.04, 17.631], [-1.388, 0.75, 15.512], [0.0, 3.0, 15.512], [-4.163, 0.75, 15.512], [-2.775, 3.0, 15.512], [-6.939, 0.75, 15.512], [-5.551, 3.0, 15.512], [-1.388, 2.25, 13.385], [0.0, 0.0, 13.385], [-4.163, 2.25, 13.385], [-2.775, 0.0, 13.385], [-6.939, 2.25, 13.385], [-5.551, 0.0, 13.385], [-1.388, 0.75, 11.232], [0.0, 3.0, 11.232], [-4.163, 0.75, 11.232], [-2.775, 3.0, 11.232], [-6.939, 0.75, 11.232], [-5.551, 3.0, 11.232], [-1.388, 2.25, 9.1], [0.0, 0.0, 9.1], [-4.163, 2.25, 9.1], [-2.775, 0.0, 9.1], [-6.939, 2.25, 9.1], [-5.551, 0.0, 9.1], [-1.388, 0.75, 7.05], [0.0, 3.0, 7.05], [-4.163, 0.75, 7.05], [-2.775, 3.0, 7.05], [-6.939, 0.75, 7.05], [-5.551, 3.0, 7.05]]}}], "notes_on_the_results": {"notes": ["a bond in the sheet has changed by over 10%, so the barriers only say where the free sheet's edges would lie"]}, "run_times": ["starting structure from the learned potential PET-MAD, 2 runs (38 to 44 atoms): 48 to 54 s each on 16 vCPUs (AMD EPYC).", "r²SCAN+rVV10 relaxation in our DFT code, 2 runs (38 to 44 atoms): 98 to 122 s each on 16 vCPUs (AMD EPYC).", "r²SCAN+rVV10 single point in our DFT code, 2 runs (38 to 44 atoms): 113 to 378 s each on 16 vCPUs (AMD EPYC).", "r²SCAN+rVV10 single points on the whole and its two parts in our DFT code, 2 runs (38 to 44 atoms): 81 to 100 s each on 16 vCPUs (AMD EPYC)."]}